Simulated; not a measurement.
{"formula": "Ca2PdAuP2", "space_group": "P-6m2", "property": "relaxed structure and formation energy", "method": {"name": "r²SCAN", "program": "dft", "known_error": "On compounds other than oxides and halides in our tests, it missed measured formation enthalpies by 0.06 eV per atom and volumes by 1.6% on average. Its competing phases and elements may have used any of our builds. Put on one zero, their energies agreed within 0.13 meV per atom in nine of ten, but about one magnetic run in fifty ended in another state."}, "notes": ["A learned potential took the relaxation's first steps, and DFT finished it. No distortion of lower symmetry was looked for, except any that an order of spins or orbitals brings, so the crystal may be unstable against one.", "The values with spin–orbit coupling rest on a further run, with no atom moved. All the others leave it out.", "The hull is built from a list of measured and predicted phases of these elements, in the same method. Most of those were relaxed by a learned potential and then loosely by DFT, which in a few left the potential's cell as it was.", "In our tests the cohesive energies of 22 transition metals missed by 0.4 eV per atom on average, and a compound carries its elements' errors in proportion.", "The states at the Fermi level are averaged over about 0.1 eV.", "A label such as P1 counts that element's sites, in the structure's order.", "Our list of phases has no other structure of this formula, so none was compared."], "values": {"formation_energy_eV_per_atom": -1.079, "energy_above_hull_meV_per_atom": 0, "cohesive_energy_eV_per_atom": 4.16, "band_gap_eV": 0.0, "states_at_fermi_level_per_eV_per_atom": 0.17, "unenhanced_sommerfeld_coefficient_mJ_per_K2_per_mol_of_atoms": 0.4, "density_g_per_cm3": 6.05, "volume_Å3_per_atom": 20.37, "magnetic_order": "none", "formation_energy_with_spin_orbit_eV_per_atom": -1.087, "band_gap_with_spin_orbit_eV": 0.0, "states_at_fermi_level_with_spin_orbit_per_eV_per_atom": 0.18, "dimensions_of_bonding": 3, "is_polar": false, "nearest_neighbours_Å": {"Au–P": 2.4, "Pd–P": 2.4, "Ca–P": 3.1}, "neighbours": {"Ca": "6 P (3 at 3.10 and 3 at 3.20 Å), 3 Pd at 3.10 Å and 3 Au at 3.20 Å [CaP₆ octahedron, angles 81 to 98°]", "Pd": "3 P at 2.40 Å and 6 Ca at 3.10 Å [PdP₃ trigonal plane]", "Au": "3 P at 2.40 Å [AuP₃ trigonal plane]", "P1": "3 Au at 2.40 Å and 6 Ca at 3.20 Å", "P2": "3 Pd at 2.40 Å and 6 Ca at 3.10 Å"}, "shortest_distances_of_other_pairs_Å": {"Ca–Ca": 3.95}, "lowest_mixture_of_other_formulas": [{"formula": "CaAuP", "space_group": "P6_3/mmc", "share_of_atoms": 0.5, "formation_energy_eV_per_atom": -1.014, "structure_is_from": "the Materials Project"}, {"formula": "CaPdP", "space_group": "Pmc2_1", "share_of_atoms": 0.5, "formation_energy_eV_per_atom": -1.133, "structure_is_by_analogy": true}], "energy_above_that_mixture_meV_per_atom": -6}, "structure": {"cell": {"a": 4.15, "c": 8.194}, "sites": [["Ca", "2g", 0, 0, 0.2407], ["Pd", "1c", "1/3", "2/3", 0], ["Au", "1f", "2/3", "1/3", 0.5], ["P", "1d", "1/3", "2/3", 0.5], ["P", "1e", "2/3", "1/3", 0]], "relaxed_in": "r²SCAN", "before_relaxation": {"source": "a calculated one from the Open Quantum Materials Database", "space_group": "P-6m2", "cell": {"a": 4.175, "c": 8.25}, "sites": [["Ca", "2g", 0, 0, 0.2388], ["Pd", "1c", "1/3", "2/3", 0], ["Au", "1f", "2/3", "1/3", 0.5], ["P", "1d", "1/3", "2/3", 0.5], ["P", "1e", "2/3", "1/3", 0]]}}, "notes_on_the_results": {"notes": ["Through its 6 P, Ca shares faces with 2 Ca, edges with 6 Ca, 3 Pd and 3 Au, and corners with 12 Ca (Ca–P–Ca 135 to 136°), 3 Pd and 3 Au. Through its 3 P, Pd shares edges with 6 Ca, and corners with 6 Ca and 6 Pd (Pd–P–Pd 120°). Through its 3 P, Au shares edges with 6 Ca, and corners with 6 Ca and 6 Au (Au–P–Au 120°).", "The formation energy is relative to fcc Ca, fcc Pd (ferromagnetic in r²SCAN, unlike the real metal; the moments lower that metal by about 10 meV per Pd atom), fcc Au and black P (measured enthalpies usually start from red P or else from white P, which lies higher).", "No lower state came from starting with parallel spins."]}, "run_times": {"relaxation_and_ground_state": ["The learned potential PET-MAD, first guess at the structure, which DFT may not use (6 atoms): 13 s on 4 vCPUs (AMD EPYC).", "r²SCAN single point, 5 runs (6 atoms): from 10 s (405 k-points, spin-polarised, light settings) to 17 s (864 k-points) on 4 vCPUs (AMD EPYC), summing to 64 s.", "r²SCAN relaxation (6 atoms, 405 k-points, 5 steps): 17 s on 4 vCPUs (AMD EPYC).", "r²SCAN relaxation (6 atoms, 864 k-points, 4 steps): 14 s on 16 vCPUs (AMD EPYC).", "r²SCAN single point with band energies (6 atoms, 500 k-points, bands at 158 k-points): 26 s on 4 vCPUs (AMD EPYC).", "r²SCAN single point with density of states (6 atoms, 196 k-points, 1,568-point k-mesh for the density of states): 18 s on 4 vCPUs (AMD EPYC).", "r²SCAN+SOC single point with density of states (6 atoms, 196 k-points, 1,568-point k-mesh for the density of states): 15 s on 16 vCPUs (AMD EPYC).", "Together these used 17 vCPU-minutes."]}}